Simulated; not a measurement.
{"step": "Al(CH3CH(CH2)CH3)3Cl* + TiCpCl2* → Al(CH3CH(CH2)CH3)2Cl* + Ti(CH3CH(CH2)CH3)CpCl2*", "abbreviations": {"CH3CH(CH2)CH3": "isobutyl, C4H9", "Cp": "cyclopentadienyl, C5H5"}, "face": "Al₃Ti(110)", "about": "Part of a network of reactions for the thermal atomic layer deposition of Al3Ti on itself. The slab was cut from the crystal at rev-vdW-DF2's lattice (a = 3.833, c = 8.610 Å), and is 8.1 Å thick, with its lowest 57% of atoms held and Al outermost. In rev-vdW-DF2 it had the lowest surface energy of 23 endings of 9 low-index faces that aren't polar, each in its smallest cell, at chemical potentials midway between those of the film's equilibria with its two neighbouring solids. In rev-vdW-DF2's tests of this slab with Cl, CO and an adatom, a finer k-mesh than the energies' moved an energy of adsorption by up to 0.03 eV (1.9%), a wider cell (where the site was the same) by 0.007 eV (0.5%), and more held layers by 0.07 eV (4.5%), where the percentages are of those energies' mean size.", "method": "Plane-wave PAW DFT in our DFT code. rev-vdW-DF2 made the structures and vibrations, from starts that learned potentials proposed, and r²SCAN+rVV10, optB88-vdW and RPBE are single points on those structures. optB88-vdW is close kin to rev-vdW-DF2, so their agreement shows little, and RPBE has no dispersion, so it binds large fragments too weakly. A star marks what is adsorbed. Each fragment is alone in its cell on a clean face, where a film that grows is crowded and rough. Energies are electronic, with no zero-point energy unless they say so. The slab is Al88Ti24, with its lowest 64 atoms held, in a cell of 1.87 nm² by 30 Å, with a dipole correction. Its k-mesh is 2×2 shifted for structures and 2×2 shifted for energies, which are extrapolated from a Gaussian smearing of 0.2 eV. Each energy had a search for lower electronic states. rev-vdW-DF2's also tested for a magnet, and the other methods have spin only where it found one. Wavenumbers are with the slab held still, so by the reduced mass the stretch of a bond to one of its atoms is too low, by up to about half where that atom is much the lighter. Reactants and products are each at their lowest found, and apart, from runs that aren't among those timed here. Atoms count as bonded within 1.22 times the sum of their covalent radii plus 0.1 Å, and hollows of different stacking aren't told apart.", "search": "The learned potential PET-MAD began 18 scans and 40 guesses with the bonds half made, and refined the lowest, which it also tried at 24 other places. Another learned potential climbed from 32 copies of the lowest tops. DFT tried 4 of the lowest paths, and a lower one may exist. Moves between sites and conformers are taken to be faster than the step. One calculator jumped between all these structures, which is the likely cause of any warning on its trajectory's energy.", "known_errors": ["Against 15 barriers of small molecules on Ru, Rh, Ir and NiAl, derived from measurements (three are those of functionals that match molecular beams, one of them RPBE), the mean absolute error was 0.41 eV (46% of the mean size) in rev-vdW-DF2, 0.50 (55%) in r²SCAN+rVV10, 0.35 (39%) in optB88-vdW and 0.16 (18%) in RPBE. On average rev-vdW-DF2 put the 7 from the gas 0.56 eV (77%) too low, the 5 splittings on the surface 0.29 eV (31%) too low and the 3 recombinations 0.28 eV (22%) too high. In rev-vdW-DF2, 29 differences between them of over 0.2 eV (0.87 on average) were 58% off, and 86% had the right sign. So rev-vdW-DF2 missed our pass mark (0.2 eV and 25%, with differences under 50% off and 85% right in sign). RPBE met it. Trends between faces are barely tested. No measured case had a halogen, a precursor or a large ligand, or was on Mo or a silicide.", "In all 26 whole reactions that were checked against tabulated enthalpies (of metal halides, carbonyls and RuO₄), all four methods put the way from the gaseous precursor to the film too far uphill, by a mean 1.6 to 1.9 eV a molecule (47% to 57% of the mean size). Their spread doesn't show this error, and how it's shared among the steps is unknown.", "A random 162 steps were searched again on PET-MAD alone, about three times as hard and from another seed. In rev-vdW-DF2 its top was over 0.1 eV lower (about 14% of a typical barrier) in 24, and that much higher in 11. Only 10 of the lower ones were converged saddles that lead to the products, and those were at most 0.5 eV lower.", "As a test of the program alone, VASP made r²SCAN+rVV10 single points on the same structures for 1099 steps of smaller fragments without spin. Its barriers differed from our DFT code's by a mean 0.004 eV (0.6% of their mean size), and by at most 0.03."], "outcome": "The top is a saddle that was converged on DFT's forces, with a negative curvature along its mode. DFT relaxations from its two sides gave the structures before and after it. Those could stop at 0.05 eV/Å, so either may be a shelf and no true minimum.", "top_above_the_reactants_eV": {"rev-vdW-DF2": 1.79, "r²SCAN+rVV10": 1.87, "optB88-vdW": 1.68, "RPBE": 2.06, "range": "0.38 eV, 21% of their mean size (0.19 eV without RPBE)"}, "reaction_energy_eV": {"r²SCAN+rVV10": 0.55, "optB88-vdW": 0.61, "RPBE": 1.07, "signs": "agree"}, "rates": {"about": "By transition-state theory, at kT/h over the highest in free energy of the top and the two sides, with no tunnelling, diffusion or count of equivalent paths. Where two fragments meet, a constant is per site, and is to be multiplied by both coverages. The adsorbate's atoms vibrate harmonically on a rigid slab, with imaginary modes and those under 50 cm⁻¹ raised to that, which understates the entropy of what is loosely bound.", "°C": [200, 300, 400], "forward": {"rev-vdW-DF2_zero_point_change_to_the_top_eV": 0.05, "rev-vdW-DF2_prefactor_over_the_top_at_300_°C_per_s": "3.9e+11", "log10_rate_constant_per_s": {"rev-vdW-DF2": [-8.0, -4.6, -2.2], "r²SCAN+rVV10": [-8.9, -5.3, -2.8], "optB88-vdW": [-6.9, -3.6, -1.4], "RPBE": [-10.9, -7.0, -4.2], "range": [4.0, 3.4, 2.8], "range_without_RPBE": [2.0, 1.7, 1.4]}}, "backward": {"rev-vdW-DF2_zero_point_change_to_the_top_eV": 0.1, "rev-vdW-DF2_prefactor_over_the_top_at_300_°C_per_s": "1.8e+12", "log10_rate_constant_per_s": {"rev-vdW-DF2": [-3.2, -0.5, 1.3], "r²SCAN+rVV10": [-2.9, -0.3, 1.6], "optB88-vdW": [-0.2, 1.9, 3.4], "RPBE": [0.6, 2.6, 4.0], "range": [3.8, 3.1, 2.7], "range_without_RPBE": [3.0, 2.4, 2.1]}}}, "in_rev-vdW-DF2": {"apart": {"Al(CH3CH(CH2)CH3)3Cl*": "Cl to 1 Al", "TiCpCl2*": "Ti to 4 Al and 1 Ti; Cl to 1 Al (×2)", "Al(CH3CH(CH2)CH3)2Cl*": "Al to 3 Al and 1 Ti; C to 1 Al; Cl to 1 Al", "Ti(CH3CH(CH2)CH3)CpCl2*": "Ti to 4 Al and 1 Ti; C to 1 Al (×4); Cl to 1 Al (×2)"}, "along_the_path": {"before": {"eV_against_the_top_on_the_structures_mesh": -1.1, "parting_Al1–C2_Å": 2.04, "forming_C2–Ti42_Å": 6.08, "bonded": "Cl to 1 Al (×3); Ti to 2 Al"}, "top": {"eV_against_the_top_on_the_structures_mesh": 0.0, "parting_Al1–C2_Å": 2.52, "forming_C2–Ti42_Å": 2.34, "bonded": "Cl to 1 Al (×3); Ti to 1 Al"}, "after": {"eV_against_the_top_on_the_structures_mesh": -0.84, "parting_Al1–C2_Å": 4.71, "forming_C2–Ti42_Å": 2.1, "bonded": "Cl to 1 Al (×3); Ti to 2 Al"}}, "at_the_top": {"bonds_to_the_slab_Å": {"Cl41–Al(s)": [2.56], "Ti42–Al(s)": [3.04], "Cl53–Al(s)": [2.34], "Cl54–Al(s)": [2.45]}, "own_bonds_Å": {"Al1–C2": 2.52, "C2–C5": 1.54, "C5–C7": 1.53, "C5–C11": 1.53, "Al1–C15": 1.98, "C15–C18": 1.54, "C18–C20": 1.53, "C18–C24": 1.53, "Al1–C28": 1.99, "C28–C31": 1.54, "C31–C33": 1.53, "C31–C37": 1.53, "Al1–Cl41": 2.26, "C2–Ti42": 2.34, "Ti42–C43": 2.38, "Ti42–C45": 2.39, "C43–C45": 1.42, "Ti42–C47": 2.39, "C45–C47": 1.42, "Ti42–C49": 2.38, "C47–C49": 1.42, "Ti42–C51": 2.37, "C43–C51": 1.42, "C49–C51": 1.42, "Ti42–Cl53": 2.47, "Ti42–Cl54": 2.45}, "bader_charge_e": -1.08, "bader_charges_e": {"Al1": 2.21, "C2": -0.54, "C5": 0.09, "C7": 0.03, "C11": 0.01, "C15": -0.67, "C18": 0.09, "C20": 0.02, "C24": 0.03, "C28": -0.67, "C31": 0.08, "C33": 0.02, "C37": 0.02, "Cl41": -0.87, "Ti42": 1.55, "C43": -0.13, "C45": -0.13, "C47": -0.13, "C49": -0.15, "C51": -0.13, "Cl53": -0.79, "Cl54": -0.77}, "work_function_eV": {"clean": 4.31, "with_it": 4.0}, "moment_of_the_cell_μB": 0.53, "largest_move_of_a_slab_atom_Å": 0.11, "wavenumbers_cm-1": "80i 33 42 43 45 55 60 61 63 69 73 79 87 91 94 96 104 111 116 126 143 154 163 174 175 181 186 197 204 209 230 233 239 242 252 256 263 268 282 293 316 341 348 354 360 381 387 393 406 411 416 485 561 588 589 591 622 671 683 710 790 794 803 804 810 822 825 832 888 893 896 900 901 909 930 934 939 940 947 953 993 1007 1010 1016 1052 1056 1060 1060 1087 1130 1147 1149 1152 1160 1162 1164 1190 1191 1253 1291 1302 1304 1305 1311 1316 1342 1343 1346 1348 1362 1363 1367 1368 1371 1381 1391 1423 1424 1430 1431 1434 1435 1439 1441 1446 1449 1450 1452 1454 1456 2867 2879 2880 2889 2895 2906 2919 2922 2923 2926 2926 2930 2936 2943 2968 2975 2980 2982 2983 2984 2988 2989 2994 2995 2997 3003 3027 3126 3136 3146 3151 3163", "structure_Å": "Al1 0.00 0.00 4.07; C2 -1.16 -2.16 3.47; H3 -0.46 -2.10 4.33; H4 -0.82 -1.68 2.53; C5 -2.66 -2.06 3.79; H6 -3.18 -2.61 2.99; C7 -3.02 -2.74 5.11; H8 -4.10 -2.65 5.30; H9 -2.49 -2.26 5.95; H10 -2.76 -3.81 5.10; C11 -3.27 -0.65 3.75; H12 -4.37 -0.73 3.84; H13 -3.06 -0.14 2.80; H14 -2.92 -0.02 4.58; C15 1.07 -0.60 5.62; H16 1.79 -1.36 5.25; H17 1.70 0.26 5.92; C18 0.35 -1.14 6.87; H19 -0.27 -2.01 6.57; C20 -0.60 -0.09 7.46; H21 -0.04 0.82 7.73; H22 -1.38 0.21 6.75; H23 -1.09 -0.46 8.37; C24 1.34 -1.63 7.93; H25 2.01 -2.40 7.52; H26 0.82 -2.05 8.80; H27 1.97 -0.80 8.28; C28 -1.03 1.69 3.90; H29 -1.59 1.88 4.84; H30 -1.81 1.58 3.11; C31 -0.17 2.92 3.56; H32 0.30 2.75 2.58; C33 -1.05 4.17 3.44; H34 -1.83 4.02 2.67; H35 -1.55 4.40 4.39; H36 -0.45 5.05 3.15; C37 0.94 3.16 4.58; H38 1.66 2.33 4.61; H39 0.52 3.28 5.60; H40 1.51 4.08 4.35; Cl41 1.45 0.15 2.34; Ti42 -0.21 -4.19 2.81; C43 1.18 -4.77 4.66; H44 1.96 -4.08 4.97; C45 -0.16 -4.78 5.13; H46 -0.57 -4.12 5.88; C47 -0.85 -5.81 4.44; H48 -1.90 -6.06 4.57; C49 0.05 -6.44 3.54; H50 -0.18 -7.26 2.87; C51 1.31 -5.79 3.68; H52 2.21 -6.01 3.11; Cl53 -2.52 -4.80 2.21; Cl54 1.92 -3.08 2.30; Al(s) 0.43 -0.41 0.06; Al(s) -0.08 -5.54 0.08; Al(s) -2.32 -3.87 0.07; Al(s) 2.49 -2.25 0.07"}}, "notes": ["Whatever has over nine atoms other than H is in a wider cell than the rest. Each energy is taken against its own cell's clean slab.", "Past the top further bonds part, to give Al(CH3CH(CH2)CH3)2Cl2* + Ti(CH3CH(CH2)CH3)CpCl*, so the path doesn't end at the equation's products, and any backward rate follows only from detailed balance."], "doubts": ["Some of these results are doubtful; see the notes after them."], "notes_on_the_results": {"doubts": ["TiCpCl2* has a moment in r²SCAN+rVV10 that differs from rev-vdW-DF2's by over 2 μB, so that energy may include the slab's own magnetism.", "Ti(CH3CH(CH2)CH3)CpCl2* has a ring that lies on the slab, and holds its Ti by only one carbon, so it's well on the way to splitting.", "The top has a moment in r²SCAN+rVV10 that differs from rev-vdW-DF2's by over 2 μB, so that energy may include the slab's own magnetism."]}, "run_times": ["a search for a fragment's poses with the learned potential PET-MAD (153 atoms): 1,207 s on 16 vCPUs (AMD EPYC).", "a search for a step's saddles with the learned potential PET-MAD (166 atoms): 3,884 s on 16 vCPUs (AMD EPYC).", "rev-vdW-DF2 search for a saddle and its ends in our DFT code, with the learned potential PET-MAD choosing the steps (166 atoms): 15,163 s on 16 vCPUs (Intel Xeon).", "rev-vdW-DF2 relaxation of a slab in our DFT code (112 atoms): 39 s on 16 vCPUs (AMD EPYC).", "rev-vdW-DF2 single point on a slab in our DFT code, with a search for lower electronic states, 3 runs (112 to 166 atoms): 28 to 284 s each on 16 vCPUs (AMD EPYC).", "r²SCAN+rVV10 single point on a slab in our DFT code, with a search for lower electronic states, 2 runs (112 to 166 atoms): 76 to 1,175 s each on 16 vCPUs (AMD EPYC).", "optB88-vdW single point on a slab in our DFT code, with a search for lower electronic states, 2 runs (112 to 166 atoms): 32 to 227 s each on 16 vCPUs (AMD EPYC).", "RPBE single point on a slab in our DFT code, with a search for lower electronic states, 2 runs (112 to 166 atoms): 31 to 413 s each on 16 vCPUs (AMD EPYC, Intel Xeon).", "searches for saddles and their ends with a learned potential, and not DFT (166 atoms): 22 s on one shared H100.", "rev-vdW-DF2 force constants of an adsorbate by finite differences in our DFT code, 9 runs (166 atoms): 1,777 to 5,004 s each on 16 vCPUs (AMD EPYC, Intel Xeon)."]}